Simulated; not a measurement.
{"formula": "KZnBr3·2H2O", "space_group": "P2_1/c", "property": "refractive index and optical absorption", "method": {"name": "r²SCAN by independent particles, moved to HSE06's gap, without excitons, local fields, phonons or spin–orbit coupling", "program": "dft", "known_error": "In our tests on 54 crystals with direct gaps over 1.2 eV, it missed the refractive index measured below the gap by 3% on average, while Abbe numbers were about a quarter too high, and absorption near the edge was often only half the measured."}, "notes": ["The remaining notes are on the crystal's structure and ground state.", "The gap in r²SCAN is typically 20 to 30% too narrow, by our tests."], "caution": "Some of these results are doubtful; see the notes after them.", "structure": {"cell": {"a": 6.663, "b": 12.352, "c": 11.109, "beta": 116.49}, "sites": [["K", "4e", 0.2322, 0.1708, 0.4955], ["Zn", "4e", 0.502, 0.0743, 0.2422], ["O", "4e", 0.0777, 0.6855, 0.6813], ["O", "4e", 0.4009, 0.6879, 0.3531], ["H", "4e", -0.0018, 0.6383, 0.7149], ["H", "4e", 0.1457, 0.6373, 0.6411], ["H", "4e", 0.2739, 0.7353, 0.2936], ["H", "4e", 0.3632, 0.6584, 0.4215], ["Br", "4e", 0.1139, 0.107, 0.1698], ["Br", "4e", 0.2719, 0.6029, 0.0228], ["Br", "4e", 0.4266, 0.0996, 0.8267]], "relaxed_in": "r²SCAN", "starting_structure": "a calculated one from the Materials Project"}, "values": {"refractive_index_at_long_wavelengths": 1.67, "electronic_permittivity": 2.79, "refractive_index_at_589_nm": 1.7, "refractive_index_at_589_nm_by_polarisation": {"at 21° from c": 1.68, "along b": 1.68, "at 47° from a": 1.73}, "birefringence_at_long_wavelengths": 0.047, "birefringence_at_589_nm": 0.053, "abbe_number": 37, "onset_of_direct_absorption_at_1_per_μm_eV": 5.17, "onset_above_band_gap_eV": 0.04, "onset_of_direct_absorption_at_10_per_μm_eV": 5.89, "direct_absorption_at_589_nm_per_μm": 0, "efficiency_of_an_ideal_solar_cell_0.5_μm_thick_by_direct_absorption_percent": 0.0}, "ground_state": {"method": "r²SCAN", "program": "dft", "energy_above_hull_meV_per_atom": 0, "magnetic_order": "none"}, "notes_on_the_results": {"notes": ["Every transition is moved up by 0.70 eV, which makes the least direct gap 5.14 eV, as in HSE06. That is also its band gap.", "The transition across r²SCAN's least direct gap, at Γ, is allowed: its Kane energy 2|p|²/m is 4.20 eV, as a mean over polarisations. That is summed over the 2 transitions within about 0.03 eV of the lowest.", "Some polarisation reaches 1 per μm at 5.15 eV, and at 5.42 eV all of them do, a spread of 0.27 eV. The first polarisation lies along b and the last at 28° from c, 90° apart.", "Up to 12 eV, the mean ε₂, smoothed by 0.1 eV, has peaks of 2.0 at 6.9 eV, 3.4 at 8.0 eV and 3.9 at 9.9 eV.", "Spin–orbit coupling, which is left out, narrows the least direct gap by 0.15 eV, and may move the onsets by as much.", "The onsets share the error of HSE06's gap. In our tests on crystals other than halides to which it gave 4 to 6 eV, HSE06 missed 14 measured band gaps by 0.4 eV on average, nearly always too narrow, and 28 edges of absorption by as much, either way."]}, "run_times": {"this_property": ["HSE06 single point with band energies (44 atoms, 8 k-points, bands at 4 k-points): 36 s on 32 vCPUs (AMD EPYC).", "r²SCAN single point with independent-particle optics, 2 runs (44 atoms, 24 k-points): 25 s (1 k-point for the optics, 86 empty bands) and 21 min (160 empty bands, k·p interpolation between the k-points) on 16 vCPUs (AMD EPYC).", "Together these used 6.0 vCPU-hours."]}}